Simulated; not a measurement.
{"formula": "Sn5As4Se", "space_group": "C2/m", "property": "Mössbauer parameters", "of": {"nucleus": "119Sn"}, "method": {"name": "r²SCAN", "program": "dft", "known_error": "In our tests its isomer shifts missed 27 measured ones by 0.12 mm/s on average, and its splittings were typically a quarter off, and too large for tin(II)."}, "notes": ["The parameters are for atoms at rest. Velocities are for the γ ray of 23.87 keV. The splitting has the sign of eQVzz, for the excited level's tabulated quadrupole moment Q of −132 mb (Stone, IAEA, INDC(NDS)-0833, 2021). A site's number counts its element's sites in the structure's order.", "The isomer shift is against CaSnO₃ or SnO₂, from the density at the nucleus by a straight line that is fitted to the measured shifts of 27 sites. How well it ranks similar crystals hasn't been tested.", "Spin–orbit coupling is left out, which can move the gradients at and beside Sn. In our tests it moved some heavy elements' by next to nothing, and Bi's in Bi₂Se₃ by over half."], "structure": {"cell": {"a": 13.6, "b": 4.099, "c": 10.017, "beta": 119.51}, "sites": [["Sn", "2a", 0, 0, 0], ["Sn", "4i", 0.2029, 0, 0.8085], ["Sn", "4i", 0.3938, 0, 0.6034], ["As", "4i", 0.2035, 0, 0.2987], ["As", "4i", 0.403, 0, 0.1044], ["Se", "2c", 0, 0, 0.5]], "relaxed_in": "r²SCAN", "starting_structure": "a calculated one from the Alexandria database"}, "values": {"sites": {"Sn1": {"isomer_shift_mm_per_s": 2.63, "quadrupole_splitting_mm_per_s": 0.05, "Vzz_1e21_V_per_m2": -0.65, "asymmetry": 0.23, "Vzz_axis": "at 46° to its shortest bond (to As)"}, "Sn2": {"isomer_shift_mm_per_s": 2.7, "quadrupole_splitting_mm_per_s": -0.45, "Vzz_1e21_V_per_m2": 5.42, "asymmetry": 0.11, "Vzz_axis": "along its bonds to As and Se"}, "Sn3": {"isomer_shift_mm_per_s": 2.81, "quadrupole_splitting_mm_per_s": 0.46, "Vzz_1e21_V_per_m2": -5.45, "asymmetry": 0.26, "Vzz_axis": "towards a neighbouring As"}}, "mean_isomer_shift_mm_per_s": 2.73}, "ground_state": {"method": "r²SCAN", "program": "dft", "energy_above_hull_meV_per_atom": 50, "magnetic_order": "none"}, "notes_on_the_results": {"notes": ["At Sn1, a coarser mesh of k-points changes the quadrupole splitting by 0.01 mm/s.", "By Löwdin's projections, Sn1's valence shell holds 1.60 s and 2.09 p electrons, of which the p orbital along the axis of Vzz holds 0.70 electrons, and the two across it 0.70 each on average; Sn2's valence shell holds 1.61 s and 2.05 p electrons, of which the p orbital along the axis of Vzz holds 0.65 electrons, and the two across it 0.70 each on average; Sn3's valence shell holds 1.64 s and 2.02 p electrons, of which the p orbital along the axis of Vzz holds 0.70 electrons, and the two across it 0.66 each on average. These counts move charge from anions to cations, so they compare only between sites with like neighbours, and to about 0.03 electron. In our tests an imbalance of under 0.2 electron followed the gradient poorly. In a few test crystals an s electron was worth about +3.6 mm/s of shift, and a p electron −0.4."]}, "run_times": {"this_property": ["r²SCAN single point with electric field gradients, 2 runs (10 atoms): 19 s (800 k-points) and 41 s (1,701 k-points) on 16 vCPUs (AMD EPYC).", "r²SCAN single point (10 atoms, 400 k-points): 18 s on 16 vCPUs (AMD EPYC).", "Together these used 21 vCPU-minutes."]}}